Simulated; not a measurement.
{"formula": "MgRh2Zn", "space_group": "P4/mmm", "property": "electric field gradients and quadrupole couplings", "method": {"name": "r²SCAN", "program": "dft", "known_error": "In our tests on 74 crystals, 83 quadrupole couplings of various elements lay typically 10% from the measured ones, and within 25% four times in five, though small ones can be far off."}, "notes": ["The gradients are for atoms at rest. Vzz is the tensor's principal value of largest size. A coupling is the size of eQVzz/h, for the isotope's tabulated quadrupole moment Q (Stone, IAEA, INDC(NDS)-0833, 2021)."], "caution": "Some of these results are doubtful; see the notes after them.", "structure": {"cell": {"a": 4.269, "c": 3.052}, "sites": [["Mg", "1a", 0, 0, 0], ["Rh", "2e", 0, 0.5, 0.5], ["Zn", "1c", 0.5, 0.5, 0]], "relaxed_in": "r²SCAN", "starting_structure": "a calculated one from the Open Quantum Materials Database"}, "values": {"sites": {"Mg": {"Vzz_1e21_V_per_m2": -0.16, "asymmetry": 0.0, "isotope": "25Mg", "quadrupole_coupling_size_MHz": 0.751, "highest_NQR_line_MHz": 0.225}, "Rh": {"Vzz_1e21_V_per_m2": -1.39, "asymmetry": 0.52}, "Zn": {"Vzz_1e21_V_per_m2": 0.41, "asymmetry": 0.0, "Vzz_axis": "along c", "isotope": "67Zn", "quadrupole_coupling_size_MHz": 1.2, "highest_NQR_line_MHz": 0.361}}}, "ground_state": {"method": "r²SCAN", "program": "dft", "energy_above_hull_meV_per_atom": 0, "magnetic_order": "none"}, "notes_on_the_results": {"notes": ["At Mg and Rh, a coarser mesh of k-points may change the gradient by up to a quarter, or by 0.04 × 10²¹ V/m² where it is small.", "The remaining notes are on the crystal's structure and ground state.", "Learned potentials relaxed some other structures of this formula and put them higher, and DFT didn't calculate them, so one may still be lower."]}, "run_times": {"this_property": ["r²SCAN single point with electric field gradients (4 atoms, 17,576 k-points): 15 s on 16 vCPUs (AMD EPYC).", "r²SCAN single point with electric field gradients (4 atoms, 7,056 k-points): 23 s on 4 vCPUs (AMD EPYC).", "Together these used 5.5 vCPU-minutes."]}}